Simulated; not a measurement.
{"formula": "V12IrGe3", "space_group": "Pmmm", "property": "Bader charges", "method": {"name": "r²SCAN, with Bader's analysis of the density", "program": "our DFT code", "known_error": "In our tests on over 100 crystals, our DFT code's and VASP's mean charges of an element differed by 0.01 e in the median, and by about 0.3 e at most, in perchlorates, where our DFT code's match a calculation with all the electrons."}, "notes": ["Sites are numbered by element in the order of the structure's list, and are given only where an element's atoms differ by 0.05 e or more.", "A Bader charge is not an oxidation state: in a salt it's usually smaller, and in an alloy it also counts how the atoms share the space.", "Our own script averages the atoms' charges, and gives any maximum of the density on a bond between two like atoms of a non-metal or metalloid to those atoms.", "Electrons between the atoms, as in an electride, count as an atom's unless the density has a maximum there.", "The values leave out spin–orbit coupling."], "values": {"mean_charges_e": {"V": 0.55, "Ir": -2.4, "Ge": -1.4}, "charges_of_unlike_sites_e": {"V1": 0.62, "V2": 0.49, "V3": 0.64, "V4": 0.46, "V5": 0.55}, "mean_basin_volumes_Å3": {"V": 11.3, "Ir": 22.1, "Ge": 18.3}}, "structure": {"cell": {"a": 4.739, "b": 4.736, "c": 9.486}, "sites": [["V", "2m", 0, 0.2517, 0], ["V", "2n", 0, 0.2474, 0.5], ["V", "2s", 0.5, 0, 0.1193], ["V", "2s", 0.5, 0, 0.37], ["V", "4x", 0.2517, 0.5, 0.2498], ["Ir", "1f", 0.5, 0.5, 0], ["Ge", "1h", 0.5, 0.5, 0.5], ["Ge", "2q", 0, 0, 0.2516]], "relaxed_in": "r²SCAN", "starting_structure": "a calculated one from the Alexandria database"}, "ground_state": {"method": "r²SCAN", "program": "our DFT code", "energy_above_hull_meV_per_atom": 4, "magnetic_order": "none"}, "run_times": {"this_property": ["Our DFT code, r²SCAN single point with Bader charges (16 atoms, 448 k-points): 24 s on 16 vCPUs (AMD EPYC)."]}}